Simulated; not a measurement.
{"formula": "Ag3Au4Ga", "space_group": "Immm", "property": "Mössbauer parameters", "of": {"nucleus": "197Au"}, "method": {"name": "r²SCAN", "program": "dft", "known_error": "Those of linear gold(I) were 11 to 38% too small, and those of square-planar gold(III) up to 1.9 mm/s off, most of all where the measured one is near zero."}, "notes": ["Spin–orbit coupling is left out, which can move the gradients at and beside Au. In our tests it moved some heavy elements' by next to nothing, and Bi's in Bi₂Se₃ by over half.", "Where the asymmetry is near 1, the signs and Vzz's axis say little."], "caution": "Some of these results are doubtful; see the notes after them.", "values": {"sites": {"Au1": {"isomer_shift_mm_per_s": null, "quadrupole_splitting_mm_per_s": 0.9, "Vzz_1e21_V_per_m2": 8.13, "asymmetry": 0.53, "Vzz_axis": "along c"}, "Au2": {"isomer_shift_mm_per_s": null, "quadrupole_splitting_mm_per_s": 0.68, "Vzz_1e21_V_per_m2": 5.65, "asymmetry": 0.9, "Vzz_axis": "along c"}}}, "structure": {"cell": {"a": 3.173, "b": 4.661, "c": 18.738}, "sites": [["Ag", "2a", 0, 0, 0], ["Ag", "4i", 0, 0, 0.2627], ["Au", "4j", 0.5, 0, 0.1357], ["Au", "4j", 0.5, 0, 0.3896], ["Ga", "2c", 0.5, 0.5, 0]], "relaxed_in": "r²SCAN", "starting_structure": "a calculated one from the Alexandria database"}, "ground_state": {"method": "r²SCAN", "program": "dft", "energy_above_hull_meV_per_atom": 72, "magnetic_order": "none"}, "notes_on_the_results": {"notes": ["The parameters are for atoms at rest. Velocities are for the γ ray of 77.3 keV. The splitting has the sign of eQVzz, for the ground level's tabulated quadrupole moment Q of +547 mb (Stone, IAEA, INDC(NDS)-0833, 2021). A site's number counts its element's sites in the structure's order.", "At Au1 the isomer shift comes out as −0.23 mm/s.", "At Au1, a coarser mesh of k-points changes the quadrupole splitting by 0.05 mm/s.", "At Au2 the isomer shift comes out as +1.03 mm/s.", "At Au2, a coarser mesh of k-points changes the quadrupole splitting by 0.05 mm/s.", "By Löwdin's projections in the DFT code, Au1's d orbitals hold 9.79 electrons, and dxy + dx²−y² − (dxz + dyz)/2 − dz² is −0.01, with z along the axis of Vzz; Au2's d orbitals hold 9.70 electrons, and dxy + dx²−y² − (dxz + dyz)/2 − dz² is +0.03, with z along the axis of Vzz. These counts move charge from anions to cations, so they compare only between sites with like neighbours, and to about 0.03 electron. A positive imbalance makes Vzz more positive, but uneven p orbitals, which aren't counted, often outweigh it.", "The isomer shift is against a source in Pt, from the density at the nucleus by a straight line that is fitted to the measured shifts of 12 sites. It misses those by nearly a fifth of their range, so the shift isn't given as a value.", "The remaining notes are on the crystal's structure and ground state.", "Started from a learned potential's guess instead, DFT relaxes the crystal into another form, with space group I4/mmm and 17.21 Å³ per atom, which is 33 meV per atom lower, and which the energy above the hull doesn't count."]}, "run_times": {"this_property": ["r²SCAN single point with electric field gradients (8 atoms, 3,240 k-points): 27 s on 16 vCPUs (Intel Xeon).", "r²SCAN single point with electric field gradients on a coarser k-mesh as a check (8 atoms, 1,620 k-points): 1.9 min on 4 vCPUs (Intel Xeon).", "r²SCAN single point (8 atoms, 640 k-points): 62 s on 4 vCPUs (Intel Xeon).", "Together these used 19 vCPU-minutes."]}}